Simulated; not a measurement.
{"formula": "Sc2Cu2Sb", "space_group": "P4/mbm", "property": "electric field gradients and quadrupole couplings", "method": {"name": "r²SCAN", "program": "dft", "known_error": "In our tests on 74 crystals, 83 quadrupole couplings of various elements lay typically 10% from the measured ones, and within 25% four times in five, though small ones can be far off."}, "notes": ["The gradients are for atoms at rest. Vzz is the tensor's principal value of largest size. A coupling is the size of eQVzz/h, for the isotope's tabulated quadrupole moment Q (Stone, IAEA, INDC(NDS)-0833, 2021).", "Spin–orbit coupling is left out, which can move the gradients at and beside Sb. In our tests it moved some heavy elements' by next to nothing, and Bi's in Bi₂Se₃ by over half."], "caution": "Some of these results are doubtful; see the notes after them.", "values": {"sites": {"Sc": {"Vzz_1e21_V_per_m2": -4.43, "asymmetry": 0.14, "isotope": "45Sc", "quadrupole_coupling_size_MHz": 23.6, "highest_NQR_line_MHz": 5.04}, "Cu": {"Vzz_1e21_V_per_m2": 3.08, "asymmetry": 0.23, "Vzz_axis": "at right angles to c", "isotope": "63Cu", "quadrupole_coupling_size_MHz": 16.4, "highest_NQR_line_MHz": 8.25}, "Sb": {"Vzz_1e21_V_per_m2": -13.1, "asymmetry": 0.0, "isotope": "121Sb", "quadrupole_coupling_size_MHz": 172, "highest_NQR_line_MHz": 51.5}}}, "structure": {"cell": {"a": 6.828, "c": 3.88}, "sites": [["Sc", "4g", 0.1667, 0.6667, 0], ["Cu", "4h", 0.3761, 0.8761, 0.5], ["Sb", "2b", 0, 0, 0.5]], "relaxed_in": "r²SCAN", "starting_structure": "a calculated one from the Alexandria database"}, "ground_state": {"method": "r²SCAN", "program": "dft", "energy_above_hull_meV_per_atom": 85, "magnetic_order": "none"}, "notes_on_the_results": {"notes": ["By Löwdin's projections, Cu's d orbitals hold 9.71 electrons, and dxy + dx²−y² − (dxz + dyz)/2 − dz² is −0.01, with z along the axis of Vzz. These counts move charge from anions to cations, so they compare only between sites with like neighbours, and to about 0.03 electron. A positive imbalance makes Vzz more positive, but uneven p orbitals, which aren't counted, often outweigh it.", "At Sc and Sb, a coarser mesh of k-points may change the gradient by up to a quarter, or by 0.04 × 10²¹ V/m² where it is small."]}, "run_times": {"this_property": ["r²SCAN single point with electric field gradients (10 atoms, 2,200 k-points): 16 s on 16 vCPUs (AMD EPYC).", "r²SCAN single point with electric field gradients (10 atoms, 1,024 k-points): 34 s on 4 vCPUs (AMD EPYC).", "r²SCAN single point (10 atoms, 450 k-points): 28 s on 4 vCPUs (AMD EPYC).", "Together these used 8.4 vCPU-minutes."]}}